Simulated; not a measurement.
{"formula": "Sr2MnAlS5", "space_group": "P1", "property": "relaxed structure and formation energy", "method": {"name": "r²SCAN", "program": "dft", "known_error": "On compounds other than oxides and halides in our tests, it missed measured formation enthalpies by 0.06 eV per atom and volumes by 1.6% on average. Its competing phases and elements may have used one too. Put on one zero, their energies agreed within 0.13 meV per atom in nine of ten, but about one magnetic run in fifty ended in another state."}, "notes": ["A learned potential took the relaxation's first steps, and DFT finished it. No distortion of lower symmetry was looked for, except any that an order of spins or orbitals brings, so the crystal may be unstable against one.", "The hull is built from a list of measured and predicted phases of these elements, in the same method. Most of those were relaxed by a learned potential and then loosely by DFT, which in a few left the potential's cell as it was.", "In our tests the cohesive energies of 22 transition metals missed by 0.4 eV per atom on average, and a compound carries its elements' errors in proportion.", "A label such as Sr1 counts that element's sites, in the structure's order.", "Our list of phases has no other structure of this formula, so none was compared.", "Its gap is called direct or indirect in the zone of the magnetic cell, which is twice as large as the crystal's primitive cell and folds its bands.", "r²SCAN can choose the wrong magnetic order, or give one to a crystal that really has none."], "caution": "Some of these results are doubtful; see the notes after them.", "values": {"formation_energy_eV_per_atom": -1.686, "energy_above_hull_meV_per_atom": 52, "cohesive_energy_eV_per_atom": 4.48, "band_gap_eV": 0.66, "gap_is_direct": false, "least_direct_gap_eV": 0.71, "density_g_per_cm3": 3.44, "volume_Å3_per_atom": 22.39, "magnetic_order": "antiferromagnetic", "kind_of_order_is_decided_in_this_method": true, "net_moment_μB_per_formula_unit": 0.0, "dimensions_of_bonding": 3, "is_polar": true, "nearest_neighbours_Å": {"Al–S": 2.19, "Mn–S": 2.33, "Sr–S": 2.93}, "neighbours": {"Sr1, Sr4, Sr5 and Sr8": "8 S (7 at 2.98 to 3.06 and 1 at 3.68 Å) [1 more S at 4.23 to 4.24 Å]", "Sr2, Sr3, Sr6 and Sr7": "8 S at 2.93 to 3.52 Å", "Mn1, Mn2, Mn3 and Mn4": "6 S (5 at 2.33 to 2.60 and 1 at 3.00 to 3.01 Å) [MnS₆ octahedron, uneven bonds, angles 79 to 103°]", "Al1, Al2, Al3 and Al4": "4 S at 2.19 to 2.33 Å [AlS₄, with angles of 97 to 117°]", "S1, S6, S11 and S16": "1 Al at 2.19 Å and 4 Sr at 2.98 to 3.09 Å", "S2, S3, S12 and S13": "2 Mn at 2.35 to 2.60 Å (102 to 103° apart) and 3 Sr at 2.95 to 3.06 Å", "S4, S8, S14 and S18": "2 Al at 2.30 to 2.33 Å, 1 Mn at 2.56 to 2.57 Å and 2 Sr at 3.44 to 3.68 Å", "S5, S7, S15 and S17": "1 Mn at 2.33 to 2.34 Å and 4 Sr at 2.93 to 3.06 Å", "S9, S10, S19 and S20": "1 Al at 2.24 Å, 2 Mn (1 at 2.43 to 2.44 and 1 at 3.00 to 3.01 Å) and 3 Sr at 3.06 to 3.52 Å"}, "shortest_distances_of_other_pairs_Å": {"Mn–Al": 3.24, "Sr–Mn": 3.73, "Sr–Al": 3.76, "Al–Al": 3.88, "Mn–Mn": 3.88, "Sr–Sr": 3.88}, "lowest_mixture_of_other_formulas": [{"formula": "SrAl2S4", "space_group": "Fddd", "share_of_atoms": 0.389, "formation_energy_eV_per_atom": -1.702, "structure_is_from": "the Materials Project"}, {"formula": "SrS", "space_group": "Fm-3m", "share_of_atoms": 0.333, "formation_energy_eV_per_atom": -2.464, "structure_is_from": "the Materials Project"}, {"formula": "MnS2", "space_group": "P-3m1", "share_of_atoms": 0.167, "formation_energy_eV_per_atom": -0.782, "structure_is_by_analogy": true}, {"formula": "MnS", "space_group": "F-43m", "share_of_atoms": 0.111, "formation_energy_eV_per_atom": -1.12, "structure_is_from": "the Materials Project"}], "energy_above_that_mixture_meV_per_atom": 52}, "structure": {"cell": {"a": 7.757, "b": 8.669, "c": 12.789, "alpha": 86.47, "beta": 74.04, "gamma": 77.08}, "sites": [["Sr", "1a", 0, 0, 0], ["Sr", "1a", 0.0532, 0.4961, 0.135], ["Sr", "1a", 0.1859, 0.9649, 0.6352], ["Sr", "1a", 0.3848, 0.4614, 0.4999], ["Sr", "1a", 0.5001, 0.9999, 0.9999], ["Sr", "1a", 0.5531, 0.4966, 0.1352], ["Sr", "1a", 0.6862, 0.9648, 0.6351], ["Sr", "1a", 0.8846, 0.4612, 0.5001], ["Mn", "1a", 0.2762, 0.312, 0.7851], ["Mn", "1a", 0.3168, 0.1492, 0.2851], ["Mn", "1a", 0.7751, 0.312, 0.7868], ["Mn", "1a", 0.816, 0.1492, 0.2867], ["Al", "1a", 0.0778, 0.863, 0.3819], ["Al", "1a", 0.3937, 0.5981, 0.8819], ["Al", "1a", 0.5773, 0.8632, 0.3819], ["Al", "1a", 0.8941, 0.5981, 0.8819], ["S", "1a", 0.0488, 0.7276, 0.5341], ["S", "1a", 0.1019, 0.312, 0.6607], ["S", "1a", 0.1427, 0.1491, 0.1607], ["S", "1a", 0.1882, 0.6154, 0.7791], ["S", "1a", 0.2332, 0.423, 0.3115], ["S", "1a", 0.2973, 0.7334, 0.0341], ["S", "1a", 0.3295, 0.0382, 0.8115], ["S", "1a", 0.3806, 0.8456, 0.2791], ["S", "1a", 0.3962, 0.348, 0.937], ["S", "1a", 0.4546, 0.1133, 0.437], ["S", "1a", 0.5488, 0.7279, 0.5341], ["S", "1a", 0.6022, 0.3115, 0.6599], ["S", "1a", 0.6427, 0.1496, 0.1599], ["S", "1a", 0.6882, 0.6148, 0.7794], ["S", "1a", 0.7333, 0.423, 0.3117], ["S", "1a", 0.7975, 0.7335, 0.0341], ["S", "1a", 0.8294, 0.0381, 0.8117], ["S", "1a", 0.8801, 0.8466, 0.2794], ["S", "1a", 0.8966, 0.3483, 0.9376], ["S", "1a", 0.9556, 0.1129, 0.4375]], "relaxed_in": "r²SCAN", "before_relaxation": {"source": "a calculated one from the Alexandria database", "space_group": "Cmc2_1", "cell": {"a": 3.873, "b": 17.083, "c": 12.233}, "sites": [["Sr", "4a", 0, 0.1197, 0], ["Sr", "4a", 0, 0.1333, 0.3697], ["Mn", "4a", 0, 0.2106, 0.6567], ["Al", "4a", 0, 0.4313, 0.2497], ["S", "4a", 0, 0.0615, 0.6453], ["S", "4a", 0, 0.2903, 0.0321], ["S", "4a", 0, 0.3068, 0.3088], ["S", "4a", 0, 0.3459, 0.6793], ["S", "4a", 0, 0.4992, 0.9019]]}}, "notes_on_the_results": {"notes": ["The crystal's structure is within 0.1 Å of space group Cc.", "The crystal's relaxation began in space group Cmc2_1 with 18 atoms in the primitive cell, and didn't keep that symmetry.", "Through its 8 S, each Sr shares faces with 3 Sr and 0 to 1 Mn, edges with 3 Sr, 2 to 3 Mn and 0 to 2 Al, and corners with 4 Sr, 2 to 3 Mn and 2 to 5 Al. Through its 6 S, each Mn shares a face with 1 Sr, edges with 5 Sr, 2 Mn and 2 Al, and corners with 5 Sr. Through its 4 S, each Al shares edges with 2 Sr and 2 Mn, and corners with 7 Sr and 2 Al (Al–S–Al 113 to 114°).", "The formation energy is relative to fcc Sr (ferromagnetic in r²SCAN, unlike the real metal; the moments lower that metal by about 8 meV per Sr atom), antiferromagnetic δ-Mn (lower in r²SCAN than its usual form), fcc Al and orthorhombic S₈.", "The MnS in the mixture lies 45 meV per atom below its usual form, which is in space group Fm-3m (COD 9008675).", "Against the structure on which the magnetic orders were first compared, the lowest one's relaxation strains the crystal by up to 1.9% and shifts atoms by up to 0.30 Å.", "Without a U, the gap in r²SCAN of a compound with moments on an open d shell can be several times too narrow."]}, "run_times": {"relaxation_and_ground_state": ["The learned potential PET-OMat, first guess at the structure, which DFT may not use (18 atoms): 9 s on 4 vCPUs (Intel Xeon).", "r²SCAN single point (18 atoms, 24 k-points, spin-polarised): 35 s on 4 vCPUs (AMD EPYC).", "r²SCAN single point, 19 runs (spin-polarised): from 18 s (18 atoms, 120 k-points, light settings) to 7.5 min (72 atoms, 80 k-points) on 16 vCPUs (AMD EPYC), summing to 30 min.", "r²SCAN relaxation, 3 runs (spin-polarised): from 51 s (18 atoms, 120 k-points, 7 steps) to 7.8 min (72 atoms, 18 k-points, 9 steps) on 16 vCPUs (AMD EPYC), summing to 13 min.", "r²SCAN relaxation (72 atoms, 80 k-points, spin-polarised, 2 steps): 4.8 min on 32 vCPUs (AMD EPYC).", "r²SCAN single point with band energies, 2 runs (72 atoms, 80 k-points, spin-polarised): 11 min (bands at 44 k-points) and 15 min (bands at 67 k-points) on 16 vCPUs (AMD EPYC).", "Together these used 21 vCPU-hours."]}}